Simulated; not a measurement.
{"formula": "Sc6CN2S3", "space_group": "C2/m", "property": "relaxed structure and formation energy", "method": {"name": "r²SCAN", "program": "dft", "known_error": "On compounds other than oxides and halides in our tests, it missed measured formation enthalpies by 0.06 eV per atom and volumes by 1.6% on average. Its competing phases and elements may have used any of our builds. Put on one zero, their energies agreed within 0.13 meV per atom in nine of ten, but about one magnetic run in fifty ended in another state."}, "notes": ["A learned potential took the relaxation's first steps, and DFT finished it. No distortion of lower symmetry was looked for, except any that an order of spins or orbitals brings, so the crystal may be unstable against one.", "The hull is built from a list of measured and predicted phases of these elements, in the same method. Most of those were relaxed by a learned potential and then loosely by DFT, which in a few left the potential's cell as it was.", "In our tests the cohesive energies of 22 transition metals missed by 0.4 eV per atom on average, and a compound carries its elements' errors in proportion.", "The states at the Fermi level are averaged over about 0.1 eV.", "A label such as Sc1 counts that element's sites, in the structure's order.", "The formation energy is relative to hcp Sc (ferromagnetic in r²SCAN, unlike the real metal; the moments lower that metal by about 40 meV per Sc atom), graphite, N₂ molecules and orthorhombic S₈.", "Our list of phases has no other structure of this formula, so none was compared."], "structure": {"cell": {"a": 5.888, "b": 10.189, "c": 6.156, "beta": 108.59}, "sites": [["Sc", "4i", 0.2651, 0, 0.7943], ["Sc", "8j", 0.2352, 0.1667, 0.2062], ["C", "2a", 0, 0, 0], ["N", "4g", 0, 0.3333, 0], ["S", "2d", 0, 0.5, 0.5], ["S", "4h", 0, 0.1665, 0.5]], "relaxed_in": "r²SCAN", "before_relaxation": {"source": "a calculated one from the Alexandria database", "space_group": "C2/m", "cell": {"a": 5.897, "b": 10.218, "c": 6.176, "beta": 108.51}, "sites": [["Sc", "4i", 0.2649, 0, 0.794], ["Sc", "8j", 0.2353, 0.1666, 0.2063], ["C", "2a", 0, 0, 0], ["N", "4g", 0, 0.3334, 0], ["S", "2d", 0, 0.5, 0.5], ["S", "4h", 0, 0.1665, 0.5]]}}, "values": {"formation_energy_eV_per_atom": -1.943, "energy_above_hull_meV_per_atom": 29, "cohesive_energy_eV_per_atom": 6.13, "band_gap_eV": 0.0, "states_at_fermi_level_per_eV_per_atom": 0.29, "unenhanced_sommerfeld_coefficient_mJ_per_K2_per_mol_of_atoms": 0.69, "density_g_per_cm3": 3.85, "volume_Å3_per_atom": 14.59, "magnetic_order": "none", "dimensions_of_bonding": 3, "is_polar": false, "nearest_neighbours_Å": {"Sc–C": 2.3, "Sc–N": 2.3, "Sc–S": 2.61}, "neighbours": {"Sc1": "2 N at 2.30 Å, 1 C at 2.30 Å, 3 S at 2.61 Å and 9 Sc (3 at 3.10 and 6 at 3.40 Å) [ScN₂CS₃ octahedron, angles 81 to 95°]", "Sc2": "2 N at 2.30 Å, 1 C at 2.30 Å, 3 S at 2.61 Å and 9 Sc (3 at 3.10 and 6 at 3.40 Å) [ScN₂CS₃ octahedron, angles 81 to 95°]", "C": "6 Sc at 2.30 Å", "N": "6 Sc at 2.30 Å", "S1": "6 Sc at 2.61 Å", "S2": "6 Sc at 2.61 Å"}, "lowest_mixture_of_other_formulas": [{"formula": "ScN", "space_group": "Fm-3m", "share_of_atoms": 0.333, "formation_energy_eV_per_atom": -2.18, "structure_is_from": "the Materials Project"}, {"formula": "Sc6CS5", "space_group": "C2/m", "share_of_atoms": 0.333, "formation_energy_eV_per_atom": -1.96, "structure_is_from": "Alexandria"}, {"formula": "Sc3CS2", "space_group": "C2/m", "share_of_atoms": 0.333, "formation_energy_eV_per_atom": -1.777, "structure_is_by_analogy": true}], "energy_above_that_mixture_meV_per_atom": 29}, "notes_on_the_results": {"notes": ["Through its 1 C, 2 N and 3 S, each Sc shares edges with 12 Sc, and corners with 6 Sc (Sc–N/C/S–Sc 180°).", "No lower state came from starting with parallel spins."]}, "run_times": {"relaxation_and_ground_state": ["The learned potential PET-MAD, first guess at the structure, which DFT may not use (12 atoms): 15 s on 4 vCPUs (Intel Xeon).", "r²SCAN single point, 2 runs (12 atoms): 11 s (192 k-points, light settings) and 16 s (60 k-points, spin-polarised) on 4 vCPUs (AMD EPYC).", "r²SCAN single point, 3 runs (12 atoms): from 9 s (192 k-points, spin-polarised, light settings) to 10 s (567 k-points) on 16 vCPUs (AMD EPYC), summing to 29 s.", "r²SCAN relaxation (12 atoms, 240 k-points, 5 steps): 11 s on 16 vCPUs (AMD EPYC).", "r²SCAN single point with band energies (12 atoms, 256 k-points, bands at 402 k-points): 17 s on 16 vCPUs (AMD EPYC).", "Together these used 18 vCPU-minutes."]}}